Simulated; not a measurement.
{"formula": "TiPt5Sb", "space_group": "P4/mmm", "property": "plasma frequency and Fermi velocity", "method": {"name": "r²SCAN", "program": "The DFT code and BoltzTraP2 26.3.1", "known_error": "In our tests on 28 metals, its plasma frequencies missed the measured ones by 13% in the median and were mostly too high, most of all in the magnets Fe and FeSn, at 1.7 and 2.6 times the measured."}, "notes": ["BoltzTraP2 interpolated the bands from 2700 irreducible k-points. The sums over the Fermi surface are at 300 K, without spin–orbit coupling. The plasma frequency is Drude's, unscreened. All electrons are taken to have one mean free path λ, which isn't calculated. Correlations that make electrons heavier are left out."], "structure": {"cell": {"a": 3.954, "c": 7.6}, "sites": [["Ti", "1a", 0, 0, 0], ["Pt", "1c", 0.5, 0.5, 0], ["Pt", "4i", 0, 0.5, 0.2525], ["Sb", "1d", 0.5, 0.5, 0.5]], "relaxed_in": "r²SCAN", "starting_structure": "a calculated one, made by putting other elements into a structure from the Materials Project or the Crystallography Open Database and relaxing it with the learned potential PET-OMat"}, "values": {"plasma_frequency_eV": 3.22, "rms_fermi_velocity_1e5_m_per_s": 2.95, "resistivity_times_mean_free_path_1e-16_ohm_m2": 16.2, "lowest_plasma_frequency_eV": 3.16, "highest_plasma_frequency_eV": 3.24, "resistivity_times_mean_free_path_along_best_axis_1e-16_ohm_m2": 16.1, "resistivity_times_mean_free_path_along_worst_axis_1e-16_ohm_m2": 16.3}, "ground_state": {"method": "r²SCAN", "program": "dft", "energy_above_hull_meV_per_atom": 13, "magnetic_order": "none"}, "notes_on_the_results": {"notes": ["The plasma frequency is 3.24 eV in the ab plane and 3.16 along c, with a root mean square of 3.22. On their own k-mesh, these sums have 0.77 states per eV and atom at the Fermi level.", "The resistivity times λ is 16.1 × 10⁻¹⁶ Ω m² in the ab plane and 16.3 along c, with a harmonic mean of 16.2."]}, "run_times": {"this_property": ["r²SCAN single point with band energies, 2 runs (7 atoms, 384 k-points): 15 s (bands at 72 k-points) and 17 s (bands at 175 k-points) on 4 vCPUs (AMD EPYC).", "r²SCAN single point with band energies, 8 runs (7 atoms, 384 k-points): from 9 s (bands at 405 k-points) to 69 s (bands at 1,350 k-points) on 16 vCPUs (AMD EPYC), summing to 2.7 min.", "BoltzTraP2, band interpolation and Boltzmann transport, 5 runs (7 atoms, 6 bands): from 5 s (72 irreducible k-points) to 69 s (2,700 irreducible k-points) on 4 vCPUs (AMD EPYC), summing to 99 s.", "Together these used 52 vCPU-minutes."]}}